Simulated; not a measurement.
{"formula": "SrNi2Sn2O7", "space_group": "I4/mmm", "property": "electric field gradients and quadrupole couplings", "method": {"name": "r²SCAN+U (U = 2.4 eV on Ni)", "program": "our DFT code", "known_error": "In our tests on 74 crystals, none a known magnet or with a U, 83 quadrupole couplings lay typically 10% from the measured ones, but small ones can be far off, and in four salts with nearly degenerate d orbitals Fe's Mössbauer splittings were mostly 1.6 to 3 times too large."}, "notes": ["The gradients are for atoms at rest. Vzz is the tensor's principal value of largest size. A coupling is the size of eQVzz/h, for the isotope's tabulated quadrupole moment Q (Stone, IAEA, INDC(NDS)-0833, 2021). A site's number counts its element's sites in the structure's order.", "Spin–orbit coupling is left out, which can move the gradients at and beside Sn. In our tests it moved some heavy elements' by next to nothing, and Bi's in Bi₂Se₃ by over half.", "The gradient at Ni is less sure than the known error says. In our repeats of gradients over 0.3 × 10²¹ V/m² that passed our other checks, our DFT code's and VASP's sizes differed by over a quarter at 17 of 48 sites of Ni and 12 of 44 of Ir, against 4% of all others.", "The gradients are those of the magnetic state, whose order, uneven filling of the orbitals or slight distortion can give a site a gradient or an asymmetry that the structure's symmetry forbids. Where it makes a site's atoms differ, the largest is given. An NQR line leaves out the hyperfine field of that order, which would split it.", "The remaining notes are on the crystal's structure and ground state.", "In our tests on oxides of divalent Mn or Ni, the gap in r²SCAN with a U was mostly too narrow, by up to 1.8 eV.", "r²SCAN+U can choose the wrong magnetic order, or give one to a crystal that really has none."], "caution": "Some of these results are doubtful; see the notes after them.", "structure": {"cell": {"a": 4.121, "c": 16.826}, "sites": [["Sr", "2a", 0, 0, 0], ["Ni", "4d", 0, 0.5, 0.25], ["Sn", "4e", 0, 0, 0.3818], ["O", "2b", 0, 0, 0.5], ["O", "4e", 0, 0, 0.2603], ["O", "8g", 0, 0.5, 0.1208]], "relaxed_in": "r²SCAN+U (U = 2.4 eV on Ni)", "starting_structure": "a calculated one from the Alexandria database"}, "values": {"sites": {"Sr": {"Vzz_1e21_V_per_m2": -2.55, "asymmetry": 0.01, "isotope": "87Sr", "quadrupole_coupling_size_MHz": 18.8, "highest_NQR_line_MHz": 3.14}, "Ni": {"Vzz_1e21_V_per_m2": 2.16, "asymmetry": 0.01, "isotope": "61Ni", "quadrupole_coupling_size_MHz": 8.46, "highest_NQR_line_MHz": 4.23}, "Sn": {"Vzz_1e21_V_per_m2": -4.84, "asymmetry": 0.01}, "O1": {"Vzz_1e21_V_per_m2": 8.95, "asymmetry": 0.0, "Vzz_axis": "along c (towards a neighbouring Sn)", "isotope": "17O", "quadrupole_coupling_size_MHz": 5.54, "highest_NQR_line_MHz": 1.66}, "O2": {"Vzz_1e21_V_per_m2": 0.25, "asymmetry": 0.97, "Vzz_axis": "at right angles to c", "isotope": "17O", "quadrupole_coupling_size_MHz": 0.157, "highest_NQR_line_MHz": 0.042}, "O3": {"Vzz_1e21_V_per_m2": 8.58, "asymmetry": 0.91, "Vzz_axis": "at right angles to c (towards a neighbouring Sn)", "isotope": "17O", "quadrupole_coupling_size_MHz": 5.31, "highest_NQR_line_MHz": 1.43}}}, "ground_state": {"method": "r²SCAN+U", "program": "our DFT code", "energy_above_hull_meV_per_atom": 73, "magnetic_order": "antiferromagnetic"}, "notes_on_the_results": {"notes": ["By Löwdin's projections, O1's p orbital along the axis of Vzz holds 1.55 electrons, and the two across it 1.79 each on average; O2's p orbital along the axis of Vzz holds 1.75 electrons, and the two across it 1.72 each on average; O3's p orbital along the axis of Vzz holds 1.55 electrons, and the two across it 1.79 each on average. These counts move charge from anions to cations, so they compare only between sites with like neighbours, and to about 0.03 electron. In our tests such counts followed large changes of a gradient, but not always those of about 10%.", "Where the asymmetry is near 1, Vzz's sign and axis say little."]}, "run_times": {"this_property": ["Our DFT code, r²SCAN+U single point with electric field gradients (24 atoms, 160 k-points, spin-polarised): 56 s on 16 vCPUs (AMD EPYC).", "Our DFT code, r²SCAN+U single point (24 atoms, 160 k-points, spin-polarised): 46 s on 16 vCPUs (AMD EPYC).", "Together these used 27 vCPU-minutes."]}}